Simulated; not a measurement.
{"formula": "Ho5S7", "space_group": "C2/m", "property": "Bader charges", "method": {"name": "r²SCAN, with Bader's analysis of the density", "program": "our DFT code", "known_error": "In our tests on ten compounds of lanthanides with 4f in the core, our DFT code's charge on the lanthanide was 0.03 to 0.08 e higher than VASP's, and no other element's differed by more."}, "notes": ["Sites are numbered by element in the order of the structure's list, and are given only where an element's atoms differ by 0.05 e or more.", "A Bader charge is not an oxidation state: in a salt it's usually smaller, and in an alloy it also counts how the atoms share the space.", "Our own script averages the atoms' charges, and gives any maximum of the density on a bond between two like atoms of a non-metal or metalloid to those atoms.", "Electrons between the atoms, as in an electride, count as an atom's unless the density has a maximum there.", "The remaining notes are on the crystal's structure and ground state.", "Ho is calculated as trivalent, with its 4f electrons held in the core, so their moment and levels are left out. Its PAW file is pslibrary's, regenerated with an added f projector that was set by agreement with VASP."], "values": {"mean_charges_e": {"Ho": 1.92, "S": -1.37}, "charges_of_unlike_sites_e": {"Ho1": 1.89, "Ho2": 1.89, "Ho3": 1.96, "S1": -1.4, "S2": -1.33, "S3": -1.39, "S4": -1.37}, "mean_basin_volumes_Å3": {"Ho": 15.4, "S": 27.4}}, "structure": {"cell": {"a": 12.746, "b": 3.776, "c": 11.529, "beta": 104.6}, "sites": [["Ho", "2a", 0, 0, 0], ["Ho", "4i", 0.1117, 0, 0.4214], ["Ho", "4i", 0.2999, 0, 0.1876], ["S", "2d", 0, 0.5, 0.5], ["S", "4i", 0.0416, 0, 0.7851], ["S", "4i", 0.2592, 0, 0.6471], ["S", "4i", 0.3411, 0, 0.9486]], "relaxed_in": "r²SCAN", "starting_structure": "a calculated one from the Materials Project"}, "ground_state": {"method": "r²SCAN", "program": "our DFT code", "energy_above_hull_meV_per_atom": 3, "magnetic_order_without_4f_moments": "none"}, "run_times": {"this_property": ["Our DFT code, r²SCAN single point with Bader charges (12 atoms, 400 k-points): 13 s on 16 vCPUs (AMD EPYC)."]}}